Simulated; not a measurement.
{"material": "amorphous Si₄₃N₃₁H₂₆ at 1.986 g/cm³", "nominal_atomic_percent": {"H": 26.0, "N": 31.0, "Si": 43.0}, "how_its_cells_were_made": "Learned potentials (NEPs) cooled 6 melts of about 123 atoms (starting temperature 3300 to 3700 K) at 7.1 to 33 K/ps, at the stated density. Of several coolings of each, the amorphous one of lowest energy was annealed by the learned potential PET-MAD. The amorphous ones were 4 from NEP89 and 2 from the NEP fitted to PBEsol. VASP, in r²SCAN+rVV10 without spin, then relaxed each glass's atoms at 0 K. Springs hindered gas molecules from forming while it was hot. The density is an input. So fast a quench leaves far more dangling bonds than a real film has, and the composition may really crystallise or unmix.", "cell": "Number 5 of 6. One cell's values scatter about the glass's.", "atoms_in_the_cell": {"H": 32, "N": 38, "Si": 53}, "structure": {"method": "A learned potential's quench, last relaxed in r²SCAN+rVV10 by our DFT code.", "cubic_cell_side_angstrom": 11.974, "positions_angstrom": {"H": [[7.61, 11.56, 10.18], [7.81, 8.38, 6.85], [8.5, 11.17, 7.97], [5.32, 6.14, 1.43], [6.95, 9.01, 9.93], [0.6, 5.86, 11.34], [7.35, 2.12, 4.72], [10.73, 4.53, 11.25], [4.79, 0.23, 11.54], [10.36, 11.07, 4.64], [9.35, 9.84, 10.93], [8.12, 3.36, 1.51], [5.92, 7.42, 11.46], [5.78, 0.97, 1.75], [6.07, 4.66, 6.16], [11.68, 10.13, 10.89], [7.67, 3.82, 11.3], [11.21, 0.46, 6.02], [0.51, 8.1, 8.38], [10.45, 1.94, 8.14], [6.86, 9.87, 0.45], [10.02, 8.01, 5.9], [4.11, 5.7, 5.47], [9.37, 2.68, 10.54], [11.94, 10.51, 3.95], [1.4, 8.68, 4.71], [9.56, 7.46, 8.24], [5.73, 0.53, 6.36], [8.66, 7.12, 0.24], [9.53, 4.69, 8.55], [11.3, 4.3, 7.14], [5.2, 3.26, 3.51]], "N": [[5.17, 7.28, 8.95], [1.5, 1.75, 5.71], [2.1, 6.15, 9.17], [2.5, 3.78, 10.38], [2.46, 1.04, 10.47], [4.08, 8.33, 4.03], [3.71, 8.33, 1.23], [2.65, 2.8, 3.31], [2.01, 10.32, 0.27], [6.19, 10.33, 4.87], [1.13, 6.26, 6.57], [1.34, 2.57, 0.73], [11.81, 2.23, 3.38], [1.84, 3.68, 7.61], [7.05, 5.1, 8.89], [4.59, 0.76, 4.07], [2.76, 10.77, 8.61], [2.86, 8.39, 7.31], [7.95, 3.1, 7.13], [10.56, 2.49, 0.93], [0.31, 0.12, 1.61], [1.89, 8.11, 11.13], [3.43, 1.28, 7.84], [4.25, 4.78, 8.04], [3.16, 0.73, 1.62], [3.97, 3.07, 5.79], [4.0, 10.46, 5.96], [2.31, 10.37, 2.99], [1.36, 10.83, 6.05], [5.26, 4.59, 10.56], [4.46, 9.51, 10.6], [0.96, 4.36, 4.98], [11.89, 2.28, 10.36], [3.22, 5.76, 0.0], [0.69, 0.6, 8.2], [8.56, 5.85, 6.43], [10.15, 0.12, 9.86], [4.9, 10.52, 2.2]], "Si": [[4.62, 4.56, 6.37], [4.44, 10.43, 9.04], [2.28, 0.42, 8.88], [10.06, 2.04, 3.91], [7.22, 2.07, 8.46], [10.03, 5.58, 2.84], [5.39, 5.57, 9.09], [2.67, 4.55, 8.83], [0.71, 4.57, 6.68], [11.23, 8.67, 1.72], [9.49, 11.67, 3.6], [4.98, 9.11, 5.39], [9.01, 7.49, 6.86], [10.31, 10.95, 11.18], [1.92, 6.38, 10.93], [3.2, 9.13, 11.73], [0.04, 1.86, 1.65], [9.5, 3.34, 2.07], [1.54, 2.43, 10.95], [1.27, 6.11, 4.81], [4.65, 0.24, 2.38], [8.45, 5.36, 4.74], [0.77, 9.12, 11.94], [3.9, 6.59, 1.36], [0.14, 6.71, 2.84], [0.65, 0.4, 6.45], [10.82, 11.07, 1.63], [2.64, 10.13, 6.99], [4.25, 1.42, 10.81], [8.34, 3.01, 5.4], [7.46, 7.93, 3.15], [1.94, 11.45, 1.6], [1.3, 10.13, 4.41], [5.0, 0.9, 8.65], [6.47, 9.76, 1.88], [11.32, 1.23, 9.11], [8.51, 0.15, 9.13], [3.71, 9.37, 2.64], [7.61, 10.19, 3.82], [4.61, 8.38, 7.69], [6.78, 3.83, 10.11], [8.28, 4.72, 7.75], [2.87, 2.53, 1.57], [3.33, 6.75, 3.76], [2.71, 2.41, 6.78], [1.65, 7.28, 7.88], [3.85, 4.05, 11.51], [4.14, 2.47, 4.18], [10.61, 3.05, 11.26], [5.11, 11.65, 5.32], [5.7, 8.3, 10.29], [1.2, 2.78, 4.3], [9.19, 7.42, 1.61]]}}, "density": {"method": "It's an input.", "g_per_cm3": 1.99}, "pressure": {"method": "The static pressure at that density, in r²SCAN+rVV10 by our DFT code.", "known_error": "It was within 1.5 GPa of VASP's in 19 films. It depends on the quench, and isn't a prediction of a deposited film's stress.", "gpa": -3.9}, "thermal_conductivity": {"method": "Calculated by the harmonic theory of Allen and Feldman, in r²SCAN+rVV10 without spin, by our plane-wave PAW DFT code. That relaxed the cell's atoms again at its volume, to 0.003 eV/Å, and found its force constants by perturbation theory, at 500 eV and the k-point (¼, ¼, ¼). They were interpolated to 4×4×4 wavevectors, with the long-ranged forces of the Born charges. A mode's diffusivity sums its couplings to the others by the heat flux, and we gave that sum's delta function a Gaussian's standard deviation of 1.5 meV, which is four spacings of the lower half of the modes. The modes have Bose–Einstein statistics, and the structure is frozen at every temperature. Anharmonicity, the long free paths of sound waves, any electrons' heat and a film's interfaces are left out.", "known_error": "It failed its check, and can read far too low. For 17 films of silicon nitride, silicon and carbon at room temperature, it gave a median 0.7 of the measured value, and 0.4 to 1.0 for eight in ten. It told them apart no better than one constant does. Hydrogenated silicon came out at a third of the measured value, and a bulk diamond-like carbon at under a tenth. Three carbon films read 0.8 to 1.5 at room temperature, and 0.4 to 0.9 at 100 K.", "at_300_k_w_per_m_k": 0.579, "along_x_y_and_z_at_300_k_w_per_m_k": [0.397, 0.641, 0.699], "by_temperature_w_per_m_k": {"100 K": 0.276, "150 K": 0.392, "200 K": 0.474, "250 K": 0.534, "300 K": 0.579, "400 K": 0.64, "500 K": 0.677, "600 K": 0.701}}, "dielectric_response": {"method": "Perturbation theory in r²SCAN+rVV10 by our DFT code, on a shifted 2×2×2 mesh, with the ions' part from the harmonic modes at Γ. One soft mode can dominate that part in a cell.", "known_error": "These weren't checked against measurements, and defect levels in a quenched cell's gap can inflate them. In 16 cells the electronic constant was a median 7% above that of a method in VASP, and the static one 11%.", "electronic_dielectric_constant": 5.72, "static_dielectric_constant": 9.77, "mean_born_charges_e": {"H": -0.5, "N": -2.59, "Si": 2.16}}, "run_times": ["r²SCAN+rVV10 relaxation, perturbation theory with a field and Allen–Feldman sums in our DFT code (123 atoms): 1,802 s on 16 vCPUs (AMD EPYC)."]}